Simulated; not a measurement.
{"formula": "Sc2AlN", "space_group": "P6_3/mmc", "property": "relaxed structure and formation energy", "method": {"name": "r²SCAN", "program": "dft", "known_error": "On compounds other than oxides and halides in our tests, it missed measured formation enthalpies by 0.06 eV per atom and volumes by 1.6% on average. Its competing phases and elements may have used any of our builds. Put on one zero, their energies agreed within 0.13 meV per atom in nine of ten, but about one magnetic run in fifty ended in another state."}, "notes": ["A learned potential took the relaxation's first steps, and DFT finished it. No distortion of lower symmetry was looked for, except any that an order of spins or orbitals brings, so the crystal may be unstable against one.", "The hull is built from a list of measured and predicted phases of these elements, in the same method. Most of those were relaxed by a learned potential and then loosely by DFT, which in a few left the potential's cell as it was.", "In our tests the cohesive energies of 22 transition metals missed by 0.4 eV per atom on average, and a compound carries its elements' errors in proportion.", "The states at the Fermi level are averaged over about 0.1 eV.", "The formation energy is relative to hcp Sc (ferromagnetic in r²SCAN, unlike the real metal; the moments lower that metal by about 40 meV per Sc atom), fcc Al and N₂ molecules.", "Our list of phases has no other structure of this formula, so none was compared."], "structure": {"cell": {"a": 3.206, "c": 14.488}, "sites": [["Sc", "4f", "1/3", "2/3", 0.5848], ["Al", "2c", "1/3", "2/3", 0.25], ["N", "2a", 0, 0, 0]], "relaxed_in": "r²SCAN", "before_relaxation": {"source": "a calculated one from the Alexandria database", "space_group": "P6_3/mmc", "cell": {"a": 3.216, "c": 14.563}, "sites": [["Sc", "4f", "1/3", "2/3", 0.5845], ["Al", "2c", "1/3", "2/3", 0.25], ["N", "2a", 0, 0, 0]]}}, "values": {"formation_energy_eV_per_atom": -1.239, "energy_above_hull_meV_per_atom": 118, "cohesive_energy_eV_per_atom": 5.35, "band_gap_eV": 0.0, "states_at_fermi_level_per_eV_per_atom": 0.54, "unenhanced_sommerfeld_coefficient_mJ_per_K2_per_mol_of_atoms": 1.27, "density_g_per_cm3": 3.37, "volume_Å3_per_atom": 16.12, "magnetic_order": "none", "dimensions_of_bonding": 3, "is_polar": false, "nearest_neighbours_Å": {"Sc–N": 2.22, "Sc–Al": 3.03}, "neighbours": {"Sc": "3 N at 2.22 Å, 3 Al at 3.03 Å and 9 Sc (3 at 3.08 and 6 at 3.21 Å)", "Al": "6 Sc at 3.03 Å and 6 Al at 3.21 Å [anticuboctahedron]", "N": "6 Sc at 2.22 Å [NSc₆ octahedron]"}, "lowest_mixture_of_other_formulas": [{"formula": "Sc3AlN", "space_group": "Pm-3m", "share_of_atoms": 0.417, "formation_energy_eV_per_atom": -1.197, "structure_is_by_analogy": true}, {"formula": "ScN", "space_group": "Fm-3m", "share_of_atoms": 0.333, "formation_energy_eV_per_atom": -2.18, "structure_is_from": "the Materials Project"}, {"formula": "ScAl2", "space_group": "Fd-3m", "share_of_atoms": 0.25, "formation_energy_eV_per_atom": -0.53, "structure_is_from": "the Materials Project"}], "energy_above_that_mixture_meV_per_atom": 118}, "notes_on_the_results": {"notes": ["Through its 3 N, Sc shares edges with 3 Sc, and corners with 9 Sc (Sc–N–Sc 92 to 180°). That count leaves out Al.", "No lower state came from starting with parallel or opposed spins."]}, "run_times": {"relaxation_and_ground_state": ["The learned potential PET-MAD, first guess at the structure, which DFT may not use (8 atoms): 11 s on 4 vCPUs (AMD EPYC).", "r²SCAN single point, 10 runs (8 atoms): from 8 s (363 k-points, light settings) to 15 s (363 k-points, spin-polarised, light settings) on 4 vCPUs (AMD EPYC), summing to 1.9 min.", "r²SCAN single point, 2 runs (16 atoms, 216 k-points, spin-polarised, light settings): 9 to 11 s each on 16 vCPUs (AMD EPYC).", "r²SCAN relaxation (8 atoms, 432 k-points, 6 steps): 12 s on 4 vCPUs (AMD EPYC).", "r²SCAN single point with band energies (8 atoms, 432 k-points, bands at 150 k-points): 9 s on 4 vCPUs (AMD EPYC).", "Together these used 15 vCPU-minutes."]}}